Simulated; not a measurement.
{"title": "Selective deposition: binding and first reactions of SiMe₂(nOct)(NMe₂) [(dimethylamino)dimethyl(octyl)silane] on amorphous HfO₂ with 6.7 OH per nm²", "notation": "A star marks what is bound to the surface. Me is methyl, nOct is octyl and NMe₂ is dimethylamido.", "series": [{"series": "Selective deposition: SiMe₂(nOct)(NMe₂) [(dimethylamino)dimethyl(octyl)silane] on each surface", "what_changes": "the surface"}, {"series": "Selective deposition: each inhibitor on amorphous HfO₂ with 6.7 OH per nm²", "what_changes": "the inhibitor"}], "method": {"slab": "The slab was cut from a glass that the learned potential PET-MAD-S 1.6 quenched from the melt, and that r²SCAN+rVV10 relaxed to zero stress. Its lower part is held, and carries three split water molecules. That potential placed the water, and annealed the slab, and r²SCAN+rVV10 then chose among several forms. The cell holds 2 copies of that patch, and the counts and areas in its description are for one. For this record DFT relaxed all but the 98 held atoms of the slab's 210 (Hf₅₆H₂₈O₁₂₆), in a periodic cell of 15.25 by 15.68 Å at 91° (2.39 nm²) that is 35 Å high.", "dft": "Plane-wave PAW DFT, with a cutoff of 540 eV (around which the plane waves fade out), the Γ point alone, Gaussian smearing of 0.01 eV and a dipole correction. Each gas is one molecule in a box, at the same cutoff. Structures were converged on r²SCAN+rVV10's own forces, to 0.03 eV/Å unless a doubt says otherwise, by our optimiser, in which a learned potential only chooses the next point. Each energy is then a single point with a search for lower electronic states, magnetic ones included. The values in HSE06-D3(BJ), optB88-vdW, rev-vdW-DF2 and ωB97M-V are such single points on r²SCAN+rVV10's structures, and not those methods' own minima or saddles.", "search_for_poses": "Poses of the whole molecule were proposed by the learned potential PET-MAD-S 1.6.0 and another learned potential, from 240 starts and by brief heating. DFT relaxed 7 of the lowest. The bound state is the lowest that stayed whole, of those and of the reactions' own starts, and a lower one may exist.", "search_for_reactions": "The sorts of reaction were chosen by rule, from the molecule's groups and the face's sites. Each was searched with the potential PET-MAD (PET-MAD-S 1.6, learned from r²SCAN without spin), with D3(BJ) added, from many docked starts at a few sites of each kind and from the lowest poses, by climbing from half-made bonds and by driving them. A second search with a learned potential proposed further paths. DFT followed the likeliest paths of the likeliest sorts, going by their tops and by how firmly their products are held. A product is its own path's, and a lower one may lie at another site. A saddle has a negative curvature in DFT, and was followed down on both sides. No barrier was searched for between the gas, the bound state and a path's own start. A lower path, or another reaction altogether, may exist.", "warnings": "The optimiser's points go through the program's interface for dynamics, which can warn of a trajectory's energy whenever the search jumps to an unrelated structure. A real change of electronic state at a given structure shows against its single point, and is then listed as a doubt.", "states": "All of these are r²SCAN+rVV10's, unless a key names another method. An atom's number is its place in the cell, and a bonded neighbour is any atom within about 1.3 times the sum of the covalent radii, which at a saddle can be a mere contact. Energies count from the surface before the step, with any arriving gas far away. An imaginary wavenumber is from DFT's curvature along a direction that the optimiser's model gave, so its size is a lower limit. A slab's gap and edges are those of the whole thin slab at its k-points, surface states and underside included, so they aren't the material's own. Where a molecule has no bound empty level, its LUMO is a state of its box. The dipole is the whole cell's, and is positive where its positive end is on top. Lists of vibrations hold the other atoms still, and so can give a smaller imaginary one. Positions are those of the molecule and the atoms that hold it, with the vacuum along +z."}, "known_errors": ["This method's transition states missed our check against measurements: r²SCAN+rVV10 put 18 of 19, mostly of small molecules on silicon and metals, lower against the gas than experiments do, and was off by 0.38 eV on average (76% of their mean size, or 3.7 decades in a rate at 250 °C), and rev-vdW-DF2 by 0.30 eV (59%). A second check judged r²SCAN+rVV10's mean errors by pass marks that we fixed beforehand. Its measurements are mostly of small molecules, and its desorptions mostly of weakly bound ones, near 200 K. The 55 free-energy barriers to desorption from metals were 22% off, mostly too high, which passes, but is no better than guessing one value for all (rev-vdW-DF2 was 30% off, mostly too low, and misses). Without Au and Ag r²SCAN+rVV10's error is 32%, which would miss. The 31 on bare oxides and graphite were 18% off, which passes (rev-vdW-DF2 was 29% off, and misses). The 20 prefactors of desorption were 1.5 decades off, mostly too high, which only just passes, but is no better than guessing one value for all. The 16 free-energy barriers to a first reaction on metals were 26% off, mostly too low, which misses (rev-vdW-DF2 was 26% off, mostly too low, and misses). The 14 free-energy barriers to a layer's decomposition on metals were 51% off, mostly too high, which misses, and is no better than guessing one value for all (rev-vdW-DF2 was 50% off, and misses). The worst was four times too high, in a perfect layer that left its fragments no free site, and 3 more layers gave no value. The 10 chances that a precursor reacts at a collision were 4.2 decades off, too high in 8, which misses, and is no better than guessing one value for all (rev-vdW-DF2 was 4.0 decades off, too high in 8, and misses). About half of those references are our estimates from the dose that saturates a face, whereas the calculation is for its best site. The 12 chances that H₂ or CH₄ reacts at a collision with a metal were 1.6 decades off, too high in 12, which passes (rev-vdW-DF2 was 1.0 decades off, too high in 10, and passes). The 43 full layers' densities were 27% off, which misses. On metals the outcome was right for 42 of 43 molecules that react on heating, and 18 of 27 that leave whole, which misses. Another 5 of its slowest cases hadn't ended. No rate was checked for a precursor of Mo, Ru or Hf, on a native oxide, or for any precursor on a layer.", "In r²SCAN+rVV10, 39 bound states moved by 0.02 eV on average (1% of the binding), and by 0.2 eV at most. The tops of 34 fastest reactions moved by 0.11 eV (11% of the barrier): four were lower by 0.1 to 0.5 eV, and three were higher, the worst by 0.8 and 1.2 eV. Once a slower reaction's top fell by 0.5 eV, which made it the fastest. Both searches share their potentials and their rules for sites, so they can miss the same path.", "Outside the rates, energies are electronic ones, extrapolated to no smearing, with no zero-point, thermal or entropy terms and no spin–orbit coupling. They hold for this slab and coverage, and the slab's size wasn't varied for this case.", "The face is one ideal slab, without steps, defects or impurities other than any that its description names, and it carries one such molecule in each cell.", "These are calculated steps on ideal slabs, and no forecast of whether or where a film grows, even where the methods agree. A rule that we built on such steps called 22 of 50 published cases of selective deposition rightly (44%), where always saying “no selectivity” gets 25."], "doubts": ["This is one patch of 1.2 nm² of one glass, whose sites differ from each other and from other patches'.", "Some of these results are doubtful; see the notes after them."], "binding": {"value": {"quantity": "adsorption energy, which is negative where it binds. With its sign turned it's the barrier to desorption, if none lies in the way of adsorption", "eV": {"r²SCAN+rVV10": -1.77, "HSE06-D3(BJ)": -2.14, "optB88-vdW": -2.05, "rev-vdW-DF2": -1.54, "ωB97M-V": -1.87}, "agreement": "The slab's 5 methods with dispersion agree on the sign, and span 0.60 eV, or 34% of r²SCAN+rVV10's value."}, "relaxed_poses_above_the_lowest_in_r²SCAN+rVV10_eV": "0.00, 0.00, 0.14, 0.24, 0.32, 0.33, 0.35. These are the relaxations' own energies, before any search for a lower magnetic state.", "held_by": "1 hydrogen bond between its N and the face's H", "shortest_distances_Å": {"its N to the face's H": 1.68}, "states": {"the surface alone": {"bonded_neighbours_Å": {"Hf145": "O118 1.95, O125 2.05, O152 2.08, O154 2.09, O131 2.20, O134 2.23", "H195": "O193 0.96"}, "bader_charges_e": {"Hf145": 2.67, "H195": 0.59}, "gap_eV": {"r²SCAN+rVV10": 4.28, "HSE06-D3(BJ)": 5.3}, "band_edges_from_the_vacuum_eV": {"r²SCAN+rVV10": {"highest_filled": -5.68, "lowest_empty": -1.39}, "HSE06-D3(BJ)": {"highest_filled": -6.37, "lowest_empty": -1.07}}, "dipole_e_Å": 0.91}, "the free molecule": {"bonded_neighbours_Å": {"Si211": "N246 1.73, C212 1.87, C216 1.87, C227 1.88", "H234": "C222 1.10", "N246": "C245 1.45, C247 1.45, Si211 1.73"}, "bader_charges_e": {"Si211": 3.01, "H234": -0.03, "N246": -1.52}, "homo_lumo_gap_eV": {"r²SCAN+rVV10": 4.7, "HSE06-D3(BJ)": 5.06}}, "the bound molecule": {"bonded_neighbours_Å": {"Hf145": "O118 1.95, O125 2.05, O152 2.09, O154 2.10, O131 2.21, O134 2.26", "H195": "O193 1.02", "Si211": "N246 1.78, C227 1.86, C216 1.87, C212 1.87", "H234": "C222 1.10", "N246": "C247 1.47, C245 1.47, Si211 1.78"}, "bader_charges_e": {"Hf145": 2.67, "H195": 0.62, "Si211": 2.99, "H234": -0.06, "N246": -1.46, "sum over the atoms from the gas": 0.05}, "gap_eV": {"r²SCAN+rVV10": 4.28, "HSE06-D3(BJ)": 5.25}, "dipole_e_Å": 1.2}}, "vibrations": {"method": "r²SCAN+rVV10, harmonic, with imaginary wavenumbers written as negative", "moving_atoms": "C12H30NSi", "zero_point_energy_less_the_reactants_eV": 0.01, "wavenumbers_per_cm": [3107, 3099, 3090, 3090, 3086, 3079, 3065, 3060, 3058, 3045, 3038, 3032, 3027, 3021, 3020, 3015, 3006, 3004, 2999, 2989, 2989, 2985, 2984, 2980, 2974, 2970, 2969, 2969, 2962, 2611, 1512, 1499, 1497, 1493, 1491, 1489, 1485, 1478, 1474, 1470, 1468, 1460, 1458, 1454, 1450, 1444, 1437, 1429, 1425, 1391, 1385, 1379, 1365, 1341, 1336, 1331, 1319, 1315, 1293, 1282, 1272, 1266, 1261, 1246, 1240, 1200, 1197, 1181, 1169, 1141, 1129, 1100, 1076, 1072, 1071, 1063, 1052, 1040, 1020, 1001, 992, 989, 941, 920, 895, 849, 837, 808, 787, 757, 747, 737, 727, 713, 675, 659, 638, 595, 485, 454, 414, 379, 341, 335, 298, 276, 258, 240, 225, 222, 206, 203, 188, 175, 171, 167, 154, 148, 145, 128, 110, 98, 92, 90, 80, 78, 71, 60, 47, 41, 28, 22]}, "positions_Å": "O118 4.37 10.46 13.48; O125 7.15 10.63 14.29; O131 5.63 12.39 15.04; O134 4.00 8.39 14.85; Hf145 5.34 10.19 15.15; O152 6.45 8.44 15.38; O154 4.23 11.11 16.68; O193 4.28 0.47 17.10; H195 3.71 0.80 17.87; Si211 2.29 2.88 19.18; C212 1.38 3.32 20.75; H213 0.44 2.76 20.85; H214 1.13 4.38 20.76; H215 1.98 3.12 21.64; C216 1.16 3.19 17.72; H217 1.50 2.66 16.82; H218 0.14 2.86 17.93; H219 1.11 4.25 17.46; C220 8.39 11.37 17.82; C221 8.32 9.87 18.06; C222 6.94 9.39 18.48; C223 6.82 7.88 18.61; C224 5.39 7.39 18.80; C225 5.32 5.88 18.96; C226 3.90 5.31 19.04; C227 3.93 3.78 19.10; H228 9.41 11.70 17.60; H229 8.06 11.92 18.71; H230 7.76 11.67 16.98; H231 8.61 9.33 17.15; H232 9.05 9.58 18.82; H233 6.65 9.87 19.42; H234 6.19 9.75 17.75; H235 7.23 7.42 17.70; H236 7.45 7.54 19.44; H237 4.78 7.70 17.94; H238 4.94 7.88 19.67; H239 5.83 5.41 18.11; H240 5.87 5.58 19.86; H241 3.34 5.64 18.16; H242 3.39 5.72 19.91; H243 4.46 3.39 18.22; H244 4.52 3.47 19.97; C245 3.52 0.67 20.26; N246 2.68 1.15 19.16; C247 1.54 0.24 18.96; H248 3.90 -0.33 20.03; H249 4.37 1.33 20.41; H250 2.96 0.60 21.21; H251 1.06 0.43 18.00; H252 0.79 0.32 19.75; H253 1.91 -0.79 18.97"}, "reactions": [{"sort": "exchange of its NMe₂ with the face's O–H", "equation": "O–H* + SiMe₂(nOct)(NMe₂) → O–SiMe₂(nOct)* + HNMe₂", "outcome": "All the structures that it had calculated, on any proposed path, were then linked to their near neighbours. The top that is given is the highest structure on the lowest such chain from the whole molecule to a product of this sort, perhaps at another site. That product is the one given on the surface. Any doubts or notes on a saddle or a path are the first search's. The by-product was then taken away and the rest relaxed by DFT, with no saddle for its leaving searched for.", "doubts": ["Its top is the highest structure on the lowest way through all that DFT's search calculated, and may be no true saddle."], "values": [{"quantity": "barrier, from the bound molecule to the approximate top", "eV": {"r²SCAN+rVV10": 1.08, "HSE06-D3(BJ)": 1.22, "optB88-vdW": 1.15, "rev-vdW-DF2": 1.12, "ωB97M-V": 1.07}, "agreement": "The slab's 5 methods with dispersion span 0.15 eV, or 14% of r²SCAN+rVV10's value."}, {"quantity": "energy of the approximate top, from the reactants apart", "eV": {"r²SCAN+rVV10": -0.69, "HSE06-D3(BJ)": -0.91, "optB88-vdW": -0.9, "rev-vdW-DF2": -0.42, "ωB97M-V": -0.8}, "agreement": "The slab's 5 methods with dispersion agree on the sign, and span 0.49 eV, or 71% of r²SCAN+rVV10's value."}, {"quantity": "reaction energy with all the products on the surface, from the reactants apart", "eV": {"r²SCAN+rVV10": -1.85, "HSE06-D3(BJ)": -2.19, "optB88-vdW": -2.08, "rev-vdW-DF2": -1.59, "ωB97M-V": -1.99}, "agreement": "The slab's 5 methods with dispersion agree on the sign, and span 0.60 eV, or 32% of r²SCAN+rVV10's value."}, {"quantity": "reaction energy with the by-product in the gas, from the reactants apart", "eV": {"r²SCAN+rVV10": -1.57, "HSE06-D3(BJ)": -1.9, "optB88-vdW": -1.76, "rev-vdW-DF2": -1.35, "ωB97M-V": -1.72}, "agreement": "The slab's 5 methods with dispersion agree on the sign, and span 0.55 eV, or 35% of r²SCAN+rVV10's value."}, {"quantity": "desorption energy of the by-product, which includes the surface's relaxation afterwards, with no barrier searched for", "eV": {"r²SCAN+rVV10": 0.28, "HSE06-D3(BJ)": 0.29, "optB88-vdW": 0.32, "rev-vdW-DF2": 0.24, "ωB97M-V": 0.27}, "agreement": "The slab's 5 methods with dispersion agree on the sign, and span 0.08 eV, or 29% of r²SCAN+rVV10's value."}], "notes": ["Where two minima follow each other on the path, the saddle between them wasn't located. They can differ in conformation or in bonding."], "states": [{"state": "the approximate top", "lengths_Å": {"H195–N246": 1.02, "Si211–O193": 1.87, "O193–H195": 2.19, "Si211–N246": 2.06}, "bonded_neighbours_Å": {"O193": "Si211 1.87, Hf109 2.13, Hf157 2.18", "H195": "N246 1.02", "Si211": "O193 1.87, C227 1.89, C216 1.91, C212 1.96, N246 2.06", "N246": "H195 1.02, C247 1.48, C245 1.48, Si211 2.06"}, "bader_charges_e": {"O193": -1.48, "H195": 0.45, "Si211": 2.99, "N246": -1.22}, "gap_eV": {"r²SCAN+rVV10": 4.28, "HSE06-D3(BJ)": 5.18}, "dipole_e_Å": 1.17}, {"state": "the products together on the surface", "bonded_neighbours_Å": {"O193": "Si211 1.67, Hf157 2.16, Hf109 2.17", "H195": "N246 1.02", "Si211": "O193 1.67, C212 1.87, C216 1.88, C227 1.88", "N246": "H195 1.02, C247 1.45, C245 1.45"}, "bader_charges_e": {"O193": -1.55, "H195": 0.38, "Si211": 3.03, "N246": -1.04}, "gap_eV": {"r²SCAN+rVV10": 3.86, "HSE06-D3(BJ)": 4.98}, "dipole_e_Å": 0.82}, {"state": "the product without its by-product", "bonded_neighbours_Å": {"O193": "Si211 1.66, Hf109 2.16, Hf157 2.17", "Si211": "O193 1.66, C212 1.87, C216 1.87, C227 1.88"}, "bader_charges_e": {"O193": -1.55, "Si211": 3.04}, "gap_eV": {"r²SCAN+rVV10": 4.29, "HSE06-D3(BJ)": 5.33}, "dipole_e_Å": 0.93}], "vibrations_at_its_top": {"method": "r²SCAN+rVV10, harmonic, with imaginary wavenumbers written as negative", "moving_atoms": "C12H30NOSi", "zero_point_energy_less_the_reactants_eV": 0.13, "wavenumbers_per_cm": [3320, 3149, 3144, 3108, 3107, 3087, 3086, 3078, 3073, 3067, 3063, 3062, 3052, 3040, 3029, 3026, 3015, 3012, 3009, 3005, 3002, 3001, 2995, 2992, 2990, 2988, 2984, 2982, 2977, 2972, 1535, 1510, 1500, 1496, 1494, 1490, 1488, 1487, 1479, 1476, 1471, 1467, 1466, 1465, 1460, 1458, 1449, 1442, 1425, 1421, 1394, 1378, 1377, 1363, 1341, 1331, 1326, 1326, 1320, 1316, 1292, 1283, 1263, 1252, 1247, 1239, 1237, 1201, 1193, 1133, 1125, 1094, 1079, 1072, 1069, 1067, 1049, 1035, 1029, 1017, 1006, 975, 920, 914, 888, 848, 839, 809, 772, 765, 741, 727, 716, 709, 672, 614, 573, 541, 516, 480, 467, 446, 423, 397, 375, 343, 315, 304, 299, 291, 269, 259, 240, 235, 225, 221, 198, 174, 172, 164, 152, 149, 138, 127, 120, 115, 102, 100, 84, 76, 67, 50, 42, 27, -41]}, "positions_Å": {"the approximate top": "Hf109 6.31 0.41 16.81; O143 5.68 -1.63 17.54; Hf157 3.67 1.03 15.21; O193 4.26 0.72 17.28; H195 4.64 -0.79 18.82; H197 6.10 13.47 17.78; Si211 3.33 1.38 18.76; C212 2.14 1.43 20.31; H213 1.22 0.86 20.20; H214 1.84 2.48 20.40; H215 2.58 1.17 21.28; C216 1.85 1.82 17.64; H217 1.25 0.92 17.45; H218 1.19 2.53 18.15; H219 2.07 2.27 16.67; C220 7.74 10.95 18.02; C221 7.84 9.45 18.28; C222 6.51 8.79 18.63; C223 6.64 7.28 18.81; C224 5.31 6.54 18.89; C225 5.50 5.06 19.19; C226 4.29 4.17 18.92; C227 4.55 2.71 19.34; H228 8.72 11.40 17.83; H229 7.29 11.47 18.88; H230 7.12 11.18 17.15; H231 8.25 8.96 17.39; H232 8.56 9.27 19.09; H233 6.10 9.25 19.54; H234 5.78 8.99 17.84; H235 7.19 6.87 17.95; H236 7.24 7.07 19.70; H237 4.77 6.65 17.94; H238 4.66 7.00 19.65; H239 6.33 4.69 18.57; H240 5.83 4.93 20.23; H241 4.04 4.22 17.86; H242 3.42 4.56 19.46; H243 5.55 2.43 19.00; H244 4.58 2.67 20.43; C245 5.00 -0.17 20.71; N246 4.08 -0.36 19.57; C247 3.03 -1.35 19.92; H248 5.38 -1.13 21.05; H249 5.83 0.45 20.39; H250 4.47 0.32 21.53; H251 2.23 -1.31 19.19; H252 2.61 -1.10 20.89; H253 3.46 -2.36 19.95", "the product without its by-product": "Hf109 6.27 0.33 16.80; O143 5.58 -1.62 17.59; Hf157 3.68 1.03 15.16; O193 4.22 0.84 17.25; H197 6.10 -2.08 18.25; Si211 3.44 1.47 18.58; C212 3.23 0.05 19.77; H213 2.70 -0.79 19.31; H214 2.67 0.35 20.66; H215 4.20 -0.32 20.10; C216 1.77 2.09 18.02; H217 1.22 1.33 17.45; H218 1.15 2.34 18.89; H219 1.84 2.99 17.41; C220 7.98 10.90 17.94; C221 8.06 9.40 18.20; C222 6.74 8.77 18.61; C223 6.83 7.26 18.80; C224 5.48 6.56 18.89; C225 5.61 5.08 19.26; C226 4.38 4.24 18.90; C227 4.46 2.80 19.43; H228 8.96 11.32 17.67; H229 7.62 11.43 18.82; H230 7.31 11.13 17.11; H231 8.42 8.88 17.30; H232 8.81 9.20 18.98; H233 6.37 9.25 19.53; H234 5.98 8.98 17.85; H235 7.37 6.83 17.95; H236 7.43 7.04 19.70; H237 4.97 6.65 17.93; H238 4.83 7.06 19.62; H239 6.48 4.67 18.72; H240 5.84 4.98 20.33; H241 4.27 4.25 17.82; H242 3.48 4.72 19.30; H243 5.49 2.44 19.40; H244 4.19 2.78 20.49"}}, {"sort": "scission of its Si–NMe₂ bond", "equation": "SiMe₂(nOct)(NMe₂) → SiMe₂(nOct)* + NMe₂*", "reacting_bonds": {"where_the_path's_search_began": "with the molecule's Si brought to an OH bonded to two Hf, and its N to a Hf atom bonded to six O, across the bond between those", "bonds_to_form": ["Si211–O153", "N246–Hf146"], "bonds_to_break": ["Si211–N246"], "bonds_free_to_break_or_stay": ["O153–Hf146"]}, "outcome": "One saddle was found on the path.", "values": [{"quantity": "barrier, from the bound molecule to the highest saddle", "eV": {"r²SCAN+rVV10": 1.43, "HSE06-D3(BJ)": 1.57, "optB88-vdW": 1.53, "rev-vdW-DF2": 1.54, "ωB97M-V": 1.41}, "agreement": "The slab's 5 methods with dispersion span 0.16 eV, or 11% of r²SCAN+rVV10's value."}, {"quantity": "energy of the highest saddle, from the reactants apart", "eV": {"r²SCAN+rVV10": -0.34, "HSE06-D3(BJ)": -0.57, "optB88-vdW": -0.52, "rev-vdW-DF2": 0.0, "ωB97M-V": -0.46}, "agreement": "The slab's 5 methods with dispersion span 0.57 eV, or 168% of r²SCAN+rVV10's value."}, {"quantity": "reaction energy with all the products on the surface, from the reactants apart", "eV": {"r²SCAN+rVV10": -1.06, "HSE06-D3(BJ)": -1.31, "optB88-vdW": -1.25, "rev-vdW-DF2": -0.68, "ωB97M-V": -1.22}, "agreement": "The slab's 5 methods with dispersion agree on the sign, and span 0.63 eV, or 59% of r²SCAN+rVV10's value."}], "notes": ["Where two minima follow each other on the path, the saddle between them wasn't located. They can differ in conformation or in bonding."], "states": [{"state": "the saddle", "is": "a saddle", "energy_eV": -0.34, "lengths_Å": {"Si211–O153": 1.81, "N246–Hf146": 2.24, "Si211–N246": 2.5, "O153–Hf146": 2.28}, "angles_deg": {"N246–Si211–O153": 74, "Hf146–O153–Si211": 114, "Si211–N246–Hf146": 93, "O153–Hf146–N246": 71}, "imaginary_wavenumber_per_cm": 94, "bonded_neighbours_Å": {"Hf146": "O151 2.04, O126 2.04, O117 2.10, O132 2.24, O153 2.28, O133 2.30, N246 2.24", "O153": "H209 1.02, Si211 1.81, Hf146 2.28, Hf148 2.53", "Si211": "O153 1.81, C216 1.88, C227 1.88, C212 1.90", "N246": "C245 1.46, C247 1.46, Hf146 2.24"}, "bader_charges_e": {"Hf146": 2.69, "O153": -1.48, "Si211": 2.95, "N246": -1.24, "sum over the atoms from the gas": 0.11}, "gap_eV": {"r²SCAN+rVV10": 3.28, "HSE06-D3(BJ)": 4.24}, "dipole_e_Å": 0.9}, {"state": "the path's end", "is": "a minimum", "energy_eV": -1.06, "lengths_Å": {"Si211–O153": 1.68, "N246–Hf146": 2.14, "Si211–N246": 3.35, "O153–Hf146": 2.24}, "bonded_neighbours_Å": {"Hf146": "O151 2.06, O126 2.08, O117 2.16, O132 2.18, O153 2.24, O133 2.50, N246 2.14", "O153": "Si211 1.68, Hf146 2.24, Hf148 2.26", "Si211": "O153 1.68, C216 1.87, C212 1.88, C227 1.90", "N246": "C247 1.44, C245 1.45, Hf146 2.14"}, "bader_charges_e": {"Hf146": 2.68, "O153": -1.57, "Si211": 3.02, "N246": -1.24, "sum over the atoms from the gas": 0.17}, "gap_eV": {"r²SCAN+rVV10": 2.86, "HSE06-D3(BJ)": 3.8}, "dipole_e_Å": 1.01, "other_bonds_since_the_reactants": "O199–H209 formed, and O153–H209 parted"}], "notes_on_the_results": {"doubts": ["By the path's end, O153–H209 parted too. The energies include that."]}}], "rates": {"about": "Rates are by transition-state theory, from each named method's energies on r²SCAN+rVV10's structures, with a value for each temperature. The spread is the range of the methods' logarithms. rev-vdW-DF2 and optB88-vdW are close kin, so their agreement shows little. Gases are ideal, with their translation, rigid rotation, symmetry number and spin. Calculated vibrations are r²SCAN+rVV10's harmonic ones, of the whole molecule and of the surface's light atoms that it engages. A small imaginary one counts as real, and any under 50 cm⁻¹ is raised to that. Estimated vibrations come from a rule of ours, which turns a gas's rigid motions into soft vibrations and is fitted to calculated ones, so their prefactors are only typical ones. On 919 calculated states, most of them outside that fit, it misses the free energy's thermal part by 12% on average (about 13-fold in a rate at 280 °C), and by far more with bulky ligands, so it's shifted to match a like calculated state where there is one. Every site is taken to cover 0.2 nm², to match the calculated one, to ignore its neighbours and to trap each molecule that strikes it while it's empty. Desorption follows from that by detailed balance. “At once” marks a constant over kT/h, about 10¹³ s⁻¹, where this theory fails and no spread is given. A reaction's rate is how fast an unreacted site is converted for good, if that were its only reaction. A product can fall back until its by-product leaves, or until a further step uses it up, which is assumed to take a second. Only the time that a site spends unreacted is counted, so a rate can exceed that step's. The rate includes the wait for a molecule, so it can't exceed the collisions, and methods that all reach that limit may still differ on the barrier. Tunnelling, other conformers and a weakly bound molecule's free gliding are left out, so the spread isn't the whole error. These are single steps on an ideal face, and not rates of growth.", "celsius": [150, 250, 350, 450], "gas_pressure_Pa": 10, "log10_collisions_with_a_site_per_second": [4.2, 4.2, 4.2, 4.1], "the_whole_molecule": {"vibrations": "calculated", "entropy_of_adsorption_J_per_mol_K_at_250_C_and_1_bar": -236, "desorption": {"log10_prefactor_per_second_at_250_C": 20.3, "arrhenius_activation_energy_eV_at_250_C": {"r²SCAN+rVV10": 1.7, "rev-vdW-DF2": 1.48, "optB88-vdW": 1.99, "HSE06-D3(BJ)": 2.07, "ωB97M-V": 1.81}, "log10_rate_constant_per_second": {"r²SCAN+rVV10": [0.0, 3.9, 6.5, 8.4], "rev-vdW-DF2": [2.6, 6.0, 8.3, 9.9], "optB88-vdW": [-3.4, 1.1, 4.2, 6.4], "HSE06-D3(BJ)": [-4.4, 0.3, 3.5, 5.8], "ωB97M-V": [-1.3, 2.9, 5.7, 7.6], "spread": [7.0, 5.7, 4.8, 4.1]}}, "log10_share_of_sites_taken_if_it_did_not_react": {"r²SCAN+rVV10": [0.0, -0.2, -2.4, -4.3], "rev-vdW-DF2": [0.0, -1.8, -4.1, -5.8], "optB88-vdW": [0.0, 0.0, -0.3, -2.3], "HSE06-D3(BJ)": [0.0, 0.0, -0.1, -1.7], "ωB97M-V": [0.0, 0.0, -1.5, -3.5], "spread": [0.0, 1.8, 4.0, 4.1]}}, "reactions": [{"equation": "O–H* + SiMe₂(nOct)(NMe₂) → O–SiMe₂(nOct)* + HNMe₂", "note": "An approximate top stands in for its transition state, so its rate is rough.", "vibrations": "calculated", "over_its_transition_state_from_the_bound_molecule": {"log10_prefactor_per_second_at_250_C": 10.9, "arrhenius_activation_energy_eV_at_250_C": {"r²SCAN+rVV10": 1.17, "rev-vdW-DF2": 1.21, "optB88-vdW": 1.24, "HSE06-D3(BJ)": 1.31, "ωB97M-V": 1.16}, "log10_rate_constant_per_second": {"r²SCAN+rVV10": [-3.0, -0.3, 1.5, 2.8], "rev-vdW-DF2": [-3.5, -0.7, 1.2, 2.5], "optB88-vdW": [-3.8, -1.0, 0.9, 2.3], "HSE06-D3(BJ)": [-4.6, -1.7, 0.3, 1.8], "ωB97M-V": [-2.9, -0.3, 1.5, 2.8], "spread": [1.7, 1.4, 1.2, 1.0]}}, "log10_reverse_rate_constant_per_second": {"r²SCAN+rVV10": [-5.1, -2.3, -0.5, 0.9], "rev-vdW-DF2": [-5.1, -2.4, -0.5, 0.9], "optB88-vdW": [-5.3, -2.5, -0.6, 0.8], "HSE06-D3(BJ)": [-6.4, -3.4, -1.4, 0.1], "ωB97M-V": [-5.4, -2.6, -0.7, 0.7], "spread": [1.3, 1.1, 0.9, 0.8]}, "desorption_of_its_by_product": "at once", "log10_chance_that_a_colliding_molecule_reacts_before_it_leaves": {"r²SCAN+rVV10": [-3.0, -4.2, -5.0, -5.6], "rev-vdW-DF2": [-6.1, -6.7, -7.1, -7.4], "optB88-vdW": [-0.5, -2.1, -3.3, -4.1], "HSE06-D3(BJ)": [-0.4, -2.0, -3.2, -4.0], "ωB97M-V": [-1.6, -3.1, -4.1, -4.8], "spread": [5.7, 4.7, 3.9, 3.4]}, "log10_rate_per_site_per_second_if_it_were_the_only_reaction": {"r²SCAN+rVV10": [-3.0, -0.5, -0.9, -1.5], "rev-vdW-DF2": [-3.5, -2.5, -3.0, -3.3], "optB88-vdW": [-3.8, -1.0, 0.6, 0.0], "HSE06-D3(BJ)": [-4.6, -1.7, 0.3, 0.1], "ωB97M-V": [-2.9, -0.3, 0.0, -0.7], "spread": [1.7, 2.2, 3.6, 3.4]}}, {"equation": "SiMe₂(nOct)(NMe₂) → SiMe₂(nOct)* + NMe₂*", "note": "By r²SCAN+rVV10 at 150 °C its product mostly falls back, so its rate rests on the assumed further step, and would be higher if that is quicker.", "vibrations": "calculated and estimated", "over_its_transition_state_from_the_bound_molecule": {"log10_prefactor_per_second_at_250_C": 10.1, "log10_rate_constant_per_second": {"r²SCAN+rVV10": [-8.2, -4.7, -2.4, -0.6], "rev-vdW-DF2": [-9.6, -5.8, -3.3, -1.4], "optB88-vdW": [-9.5, -5.7, -3.2, -1.4], "HSE06-D3(BJ)": [-9.9, -6.1, -3.5, -1.6], "ωB97M-V": [-8.0, -4.6, -2.2, -0.5], "spread": [1.9, 1.5, 1.3, 1.1]}}, "log10_rate_per_site_per_second_if_it_were_the_only_reaction": {"r²SCAN+rVV10": [-12.2, -10.6, -11.6, -12.6], "rev-vdW-DF2": [-14.1, -13.8, -14.7, -15.3], "optB88-vdW": [-13.3, -11.3, -10.3, -11.3], "HSE06-D3(BJ)": [-13.6, -11.5, -10.2, -10.9], "ωB97M-V": [-11.6, -9.9, -10.3, -11.5], "spread": [2.5, 3.9, 4.5, 4.4]}}]}, "notes_on_the_results": {"doubts": ["The face has rearranged under the bound molecule, in that 1 of its Hf–O bonds parted. The binding includes that, and no barrier to it was searched for."]}, "run_times": ["placing of the adsorbate's starts, by geometry alone: 17 s on 4 vCPUs (Intel Xeon).", "relaxations with a learned potential, and not DFT, 2 runs (253 atoms): 2 to 86 s each on one shared H100.", "anneals by molecular dynamics, and relaxations with a learned potential, and not DFT, 3 runs (243 to 253 atoms): 48 to 63 s each on one shared H100.", "search for poses with the learned potential PET-MAD-S 1.6.0 and D3 (253 atoms): 7,614 s on 16 vCPUs (AMD EPYC).", "r²SCAN+rVV10 relaxation, with the learned potential PET-MAD choosing the steps, 18 runs (210 to 253 atoms): 171 to 1,516 s each on 16 vCPUs (AMD EPYC, Intel Xeon).", "r²SCAN+rVV10 single point, with a search for lower electronic states, 9 runs (210 to 243 atoms): 340 to 2,044 s each on 16 vCPUs (AMD EPYC, Intel Xeon).", "r²SCAN+rVV10 relaxation of a molecule in the DFT code, with the learned potential PET-MAD choosing the steps (43 atoms): 40 s on 16 vCPUs (AMD EPYC).", "r²SCAN+rVV10 single point of a molecule in the DFT code, with a search for lower electronic states (43 atoms): 51 s on 16 vCPUs (AMD EPYC).", "a run of the DFT code that needed more memory, 19 runs (253 atoms): 236 to 2,144 s each on 16 vCPUs (AMD EPYC, Intel Xeon).", "r²SCAN+rVV10 single point, with a search for lower electronic states, 15 runs (253 atoms): 247 to 861 s each on 32 vCPUs (AMD EPYC, Intel Xeon).", "search for the step's paths with the learned potential PET-MAD and D3(BJ), 2 runs (253 atoms): 8,111 to 8,264 s each on 32 vCPUs (AMD EPYC).", "first guesses at the step's saddles with the learned potential PET-MAD and D3(BJ), 2 runs (253 atoms): 888 to 1,199 s each on 16 vCPUs (Intel Xeon).", "searches for saddles and their ends with a learned potential, and not DFT, 6 runs (253 atoms): 30 to 817 s each on one shared H100.", "turning groups about their bonds, with no energies, 2 runs: 5 to 9 s each on 4 vCPUs (Intel Xeon).", "checks of the proposed structures with the learned potential PET-MAD and D3(BJ), 2 runs (253 atoms): 526 to 540 s each on 8 vCPUs (Intel Xeon).", "r²SCAN+rVV10 search for saddles and their ends in the DFT code, with the learned potential PET-MAD choosing the steps, 2 runs (253 atoms): 20,612 to 36,612 s each on 32 vCPUs (Intel Xeon).", "r²SCAN+rVV10 relaxation of a molecule in the DFT code, with the learned potential PET-MAD choosing the steps (10 atoms): 92 s on 8 vCPUs (Intel Xeon).", "r²SCAN+rVV10 single point of a molecule in the DFT code, with a search for lower electronic states (10 atoms): 51 s on 8 vCPUs (Intel Xeon).", "rev-vdW-DF2 single point of a molecule in the DFT code, with a search for lower electronic states (43 atoms): 28 s on 16 vCPUs (AMD EPYC).", "optB88-vdW single point of a molecule in the DFT code, with a search for lower electronic states (43 atoms): 34 s on 16 vCPUs (AMD EPYC).", "HSE06-D3(BJ) single point of a molecule in the DFT code, with a search for lower electronic states (43 atoms): 74 s on 16 vCPUs (AMD EPYC).", "ωB97M-V single point of a molecule in the DFT code, with a search for lower electronic states (43 atoms): 432 s on 16 vCPUs (Intel Xeon).", "rev-vdW-DF2 single point of a molecule in the DFT code, with a search for lower electronic states (10 atoms): 19 s on 8 vCPUs (AMD EPYC).", "optB88-vdW single point of a molecule in the DFT code, with a search for lower electronic states (10 atoms): 18 s on 8 vCPUs (AMD EPYC).", "HSE06-D3(BJ) single point of a molecule in the DFT code, with a search for lower electronic states (10 atoms): 22 s on 8 vCPUs (AMD EPYC).", "ωB97M-V single point of a molecule in the DFT code, with a search for lower electronic states (10 atoms): 58 s on 8 vCPUs (AMD EPYC).", "rev-vdW-DF2 single point, with a search for lower electronic states, 5 runs (210 to 253 atoms): 215 to 1,003 s each on 16 vCPUs (AMD EPYC, Intel Xeon).", "optB88-vdW single point, with a search for lower electronic states, 2 runs (210 to 243 atoms): 251 to 414 s each on 16 vCPUs (AMD EPYC, Intel Xeon).", "HSE06-D3(BJ) single point, with a search for lower electronic states (210 atoms): 45 s on one H200.", "ωB97M-V single point, with a search for lower electronic states (210 atoms): 153 s on one H200.", "rev-vdW-DF2 single points on 5 structures in the DFT code, with a search for lower electronic states (253 atoms): 1,301 s on 16 vCPUs (AMD EPYC).", "optB88-vdW single points on 5 structures in the DFT code, with a search for lower electronic states (253 atoms): 2,050 s on 32 vCPUs (Intel Xeon).", "HSE06-D3(BJ) single points on 5 structures in the DFT code, with a search for lower electronic states (253 atoms): 20,000 s on 32 vCPUs (Intel Xeon).", "ωB97M-V single points on 5 structures in the DFT code, with a search for lower electronic states (253 atoms): 20,706 s on 60 vCPUs (AMD EPYC).", "rev-vdW-DF2 single points on 3 structures in the DFT code, with a search for lower electronic states (253 atoms): 664 s on 16 vCPUs (AMD EPYC).", "optB88-vdW single points on 3 structures in the DFT code, with a search for lower electronic states (253 atoms): 693 s on 16 vCPUs (AMD EPYC).", "HSE06-D3(BJ) single points on 3 structures in the DFT code, with a search for lower electronic states (253 atoms): 3,767 s on 32 vCPUs (AMD EPYC).", "a run of the DFT code that needed more memory, 4 runs (253 atoms): 1,635 to 2,563 s each on 32 vCPUs (AMD EPYC, Intel Xeon).", "ωB97M-V single points on 3 structures in the DFT code, with a search for lower electronic states (253 atoms): 14,081 s on 60 vCPUs (Intel Xeon).", "r²SCAN+rVV10 force constants by finite differences in the DFT code, 47 runs (43 to 253 atoms): 700 to 7,970 s each on 16 vCPUs (AMD EPYC, Intel Xeon).", "optB88-vdW single point, with a search for lower electronic states, 3 runs (253 atoms): 137 to 274 s each on 32 vCPUs (AMD EPYC, Intel Xeon).", "HSE06-D3(BJ) single point, with a search for lower electronic states, 4 runs (243 to 253 atoms): 1,129 to 1,751 s each on 32 vCPUs (AMD EPYC, Intel Xeon).", "ωB97M-V single point, with a search for lower electronic states, 3 runs (253 atoms): 3,738 to 4,055 s each on 60 vCPUs (AMD EPYC).", "r²SCAN+rVV10 force constants by finite differences in the DFT code (10 atoms): 245 s on 8 vCPUs (Intel Xeon).", "ωB97M-V single point, with a search for lower electronic states (243 atoms): 4,187 s on 32 vCPUs (AMD EPYC)."]}